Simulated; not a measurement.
{"material": "amorphous Si₆₆La₃₄ oxynitride with 26% N", "family": "silicate glasses and oxynitrides", "design": {"base": "Si", "second": "La", "second_percent": 34, "third": null, "third_percent": 0, "fourth": null, "fourth_percent": 0, "nitrogen": 26}, "nominal_atomic_percent": {"La": 12.98, "N": 16.07, "O": 45.75, "Si": 25.2}, "method": "One cell of this glass, which learned potentials quenched from the melt and DFT then relaxed. One cell's values scatter about the glass's. Springs kept the hot anions from pairing. So fast a quench leaves more disorder than a real glass has, and the composition may really crystallise or unmix. VASP then calculated the cells in r²SCAN+rVV10 at one k-point, without spin. A learned potential proposes how the ions follow a strain or a field, and directions in which it slides are pinned. That can leave one cell's modulus a fifth too high. The moduli are Voigt's averages, an upper bound. Neighbours are counted within 1.32 times the cation's usual distance to its three nearest anions, and their means are over the cations. The mean bond length averages each kind of bond's median. The formation energy is from the elements' crystals and molecules, with no correction. The electrons' responses are plain r²SCAN's. The spectrum is of independent electrons on a finer mesh, with the empty bands raised by HSE06's shift. Tauc's line is fitted where α is 30,000 to 200,000 per cm, and no gap is given where it ends well below the cells' lowest transitions. The index is at 633 nm, from ε∞ in a finite field, with that spectrum's dispersion.", "check_against_measurements": {"summary": "Against measurements on dense films and bulk glasses of oxides and oxynitrides, this method's mean error, and its root-mean-square error in a change, were: density 1% low and 5% (45 cases); Young's modulus 18% low and 21% (29 cases); index 1% high and 3% (34 cases); dielectric constant κ 3% low and 37% (76 cases); Tauc gap 13% low and 23% (31 cases, and 1 with no value). Over amorphous materials of all sorts, they were 1% high and 2% for 50 bond lengths, and 1% high and 13% for 53 coordination numbers. No formation energy or thermal conductivity was compared.", "properties": {"density": {"bar": "met", "least_change_taken_as_resolved": "12%"}, "Young's modulus": {"bar": "missed, with an error in a change of 21% (23% among films), against a bar of 11% and 64% for predicting no change", "least_change_taken_as_resolved": "26%"}, "refractive index": {"bar": "missed, with an error in a change of 4.1% among films, against a bar of 3.5% and 19% for predicting no change", "least_change_taken_as_resolved": "7%"}, "dielectric constant κ": {"bar": "missed, with an error in a change of 37% (45% among films), against a bar of 15% and 90% for predicting no change", "least_change_taken_as_resolved": "45%"}, "Tauc gap": {"bar": "missed, with an error in a change of 23%, against a bar of 9% and 39% for predicting no change", "least_change_taken_as_resolved": "26%"}, "mean bond length": {"bar": "missed, with an error in a change of 2.7% among films, against a bar of 2% and 22% for predicting no change", "least_change_taken_as_resolved": "4%"}, "mean coordination number": {"bar": "missed, with an error in a change of 13% (15% among films), against a bar of 10% and 69% for predicting no change", "least_change_taken_as_resolved": "17%"}}}, "atoms_in_the_cell": {"La": 12, "N": 16, "O": 44, "Si": 25}, "density_g_per_cm3": 4.178, "youngs_modulus_gpa": 101.353, "mean_coordination": 5.162, "mean_bond_length_angstrom": 2.106, "formation_energy_ev_per_atom": -2.739, "bulk_modulus_gpa": 70.312, "shear_modulus_gpa": 40.227, "failures": [], "structure_from_the_learned_potential": {"cubic_cell_side_angstrom": 10.965, "positions_angstrom": {"La": [[0.952, 3.241, 5.406], [9.267, 9.547, 5.901], [5.501, 5.929, 3.931], [8.302, 10.855, 0.856], [7.133, 1.52, 4.436], [1.171, 8.318, 0.624], [7.53, 4.837, 7.973], [4.308, 0.024, 6.171], [6.048, 9.295, 9.331], [1.281, 1.706, 0.587], [5.297, 5.588, 10.851], [1.593, 7.791, 4.339]], "N": [[0.769, 6.121, 10.818], [9.921, 4.143, 1.524], [3.848, 1.083, 2.435], [5.927, 8.141, 2.725], [5.802, 10.418, 1.013], [7.465, 4.065, 10.952], [5.163, 1.057, 8.726], [10.417, 1.348, 2.246], [5.66, 2.172, 0.253], [7.791, 2.258, 2.145], [2.972, 10.598, 8.23], [0.5, 6.101, 7.981], [2.294, 3.909, 7.314], [9.586, 4.847, 6.258], [1.321, 5.742, 5.656], [5.09, 8.618, 7.037]], "O": [[7.429, 2.359, 8.617], [9.406, 0.838, 7.561], [3.823, 7.172, 5.099], [2.478, 1.619, 4.742], [3.252, 5.219, 10.077], [0.702, 1.933, 7.734], [2.94, 9.946, 4.348], [4.918, 7.983, 0.106], [7.129, 0.448, 6.648], [0.192, 6.906, 2.446], [0.858, 4.563, 3.225], [10.884, 0.693, 9.93], [8.722, 6.365, 0.724], [5.536, 3.939, 8.99], [7.822, 8.77, 10.941], [10.378, 7.584, 5.799], [3.368, 6.41, 7.584], [2.18, 4.016, 1.131], [9.764, 7.536, 9.614], [2.721, 2.076, 9.41], [3.3, 3.714, 3.504], [7.716, 8.536, 7.508], [7.143, 6.684, 9.55], [10.823, 10.146, 4.204], [6.449, 6.309, 6.407], [2.32, 8.584, 6.745], [5.683, 10.477, 4.34], [10.323, 9.731, 1.528], [4.997, 2.147, 4.772], [9.571, 4.967, 9.672], [3.513, 0.398, 10.906], [1.533, 10.74, 2.219], [1.022, 3.667, 9.843], [7.768, 10.89, 9.364], [7.153, 8.381, 5.042], [5.791, 4.321, 2.059], [3.069, 6.156, 2.597], [7.98, 10.208, 3.387], [9.27, 5.582, 3.666], [1.531, 8.632, 9.428], [3.506, 9.259, 1.888], [7.267, 4.116, 4.911], [9.519, 3.063, 4.118], [0.356, 10.195, 7.627]], "Si": [[9.412, 2.696, 2.442], [2.392, 4.728, 2.608], [3.628, 0.718, 9.259], [10.741, 6.107, 6.393], [8.823, 4.485, 4.799], [3.756, 7.674, 6.64], [3.699, 2.148, 3.828], [5.897, 2.418, 9.434], [7.816, 0.859, 8.061], [4.811, 0.807, 0.939], [1.729, 2.977, 8.515], [10.508, 5.446, 2.594], [8.347, 7.367, 10.442], [5.111, 8.891, 1.444], [1.845, 4.878, 10.677], [10.831, 0.642, 8.338], [6.709, 3.22, 1.223], [10.724, 6.195, 9.484], [6.576, 7.917, 6.546], [6.639, 9.306, 3.739], [1.797, 9.441, 8.092], [8.914, 4.786, 0.251], [10.872, 10.721, 2.709], [3.046, 10.51, 2.869], [2.013, 5.56, 7.243]]}}, "structure_relaxed_by_dft": {"cubic_cell_side_angstrom": 10.943, "positions_angstrom": {"La": [[0.954, 3.252, 5.397], [9.277, 9.529, 5.893], [5.604, 5.951, 3.961], [8.28, 10.84, 0.846], [7.117, 1.506, 4.415], [1.132, 8.317, 0.629], [7.513, 4.806, 7.927], [4.273, 0.034, 6.135], [6.006, 9.306, 9.32], [1.31, 1.686, 0.576], [5.279, 5.576, 10.802], [1.631, 7.74, 4.313]], "N": [[0.741, 6.101, 10.827], [9.873, 4.153, 1.518], [3.804, 1.077, 2.425], [5.948, 8.121, 2.718], [5.78, 10.396, 1.008], [7.445, 4.02, 10.888], [5.165, 1.041, 8.729], [10.411, 1.356, 2.212], [5.622, 2.18, 0.268], [7.776, 2.253, 2.136], [2.964, 10.586, 8.193], [0.533, 6.102, 7.976], [2.307, 3.892, 7.312], [9.629, 4.819, 6.243], [1.372, 5.734, 5.662], [5.103, 8.619, 7.03]], "O": [[7.414, 2.359, 8.582], [9.396, 0.818, 7.55], [3.868, 7.134, 5.095], [2.474, 1.604, 4.748], [3.219, 5.19, 10.066], [0.716, 1.909, 7.718], [2.913, 9.912, 4.342], [4.916, 7.95, 0.107], [7.128, 0.446, 6.616], [0.134, 6.938, 2.457], [0.812, 4.607, 3.239], [10.89, 0.655, 9.917], [8.647, 6.345, 0.703], [5.513, 3.933, 8.956], [7.779, 8.759, 10.907], [10.383, 7.564, 5.778], [3.414, 6.394, 7.594], [2.138, 3.999, 1.148], [9.75, 7.539, 9.601], [2.724, 2.073, 9.408], [3.244, 3.716, 3.504], [7.734, 8.54, 7.507], [7.116, 6.67, 9.493], [10.793, 10.178, 4.209], [6.464, 6.31, 6.404], [2.34, 8.549, 6.725], [5.65, 10.446, 4.325], [10.267, 9.7, 1.54], [4.991, 2.171, 4.728], [9.543, 4.975, 9.626], [3.49, 0.364, 10.879], [1.511, 10.666, 2.196], [0.995, 3.641, 9.83], [7.745, 10.884, 9.354], [7.152, 8.356, 5.034], [5.815, 4.362, 2.057], [3.002, 6.181, 2.571], [7.969, 10.218, 3.406], [9.178, 5.573, 3.653], [1.573, 8.596, 9.415], [3.5, 9.219, 1.894], [7.271, 4.088, 4.979], [9.512, 3.049, 4.107], [0.365, 10.146, 7.605]], "Si": [[9.4, 2.697, 2.422], [2.345, 4.741, 2.611], [3.621, 0.713, 9.238], [10.766, 6.097, 6.383], [8.827, 4.462, 4.809], [3.783, 7.652, 6.633], [3.674, 2.154, 3.81], [5.888, 2.421, 9.427], [7.804, 0.857, 8.037], [4.786, 0.803, 0.937], [1.728, 2.966, 8.507], [10.431, 5.47, 2.582], [8.313, 7.362, 10.396], [5.11, 8.864, 1.448], [1.81, 4.857, 10.673], [10.826, 0.618, 8.319], [6.696, 3.22, 1.22], [10.713, 6.196, 9.465], [6.59, 7.923, 6.55], [6.64, 9.289, 3.737], [1.812, 9.404, 8.069], [8.879, 4.768, 0.223], [10.83, 10.71, 2.699], [3.026, 10.477, 2.859], [2.053, 5.544, 7.254]]}}, "run_times": ["melt and quench on the learned potential PET-MAD-S 1.6 (with VASP's single points, to correct its pressure), 6 runs (97 to 102 atoms): 5,275 to 6,925 s each on 4 vCPUs (AMD EPYC).", "r²SCAN+rVV10 relaxation in VASP, 6 runs (97 to 102 atoms): 302 to 851 s each on 16 vCPUs (AMD EPYC, Intel Xeon).", "r²SCAN response to a field in VASP, 4 runs (97 to 102 atoms): 1,239 to 2,644 s each on 16 vCPUs (AMD EPYC, Intel Xeon).", "r²SCAN+rVV10 force constants in VASP, 4 runs (97 to 102 atoms): 606 to 1,259 s each on 16 vCPUs (AMD EPYC, Intel Xeon).", "r²SCAN+rVV10 elastic constants in VASP, 6 runs (97 to 102 atoms): 767 to 1,830 s each on 16 vCPUs (AMD EPYC, Intel Xeon).", "HSE06 levels in VASP, 4 runs (97 to 102 atoms): 203 to 300 s each on 16 vCPUs (AMD EPYC, Intel Xeon).", "r²SCAN optical spectrum in VASP, 4 runs (97 to 102 atoms): 960 to 1,346 s each on 16 vCPUs (AMD EPYC, Intel Xeon)."]}